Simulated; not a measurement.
{"formula": "LiNpClF4", "space_group": "C2/m", "property": "Mössbauer parameters", "of": {"nucleus": "237Np"}, "method": {"name": "r²SCAN", "program": "dft", "known_error": "In our tests its isomer shifts missed 6 measured ones by 6 mm/s on average, of a range of 92."}, "notes": ["The parameters are for atoms at rest. They are calculated with harder PAW data than usual. Velocities are for the γ ray of 59.54 keV. They are calculated without the U, on the structure and in the magnetic order that r²SCAN+U gave. The coupling is eQVzz, for the ground level's tabulated quadrupole moment Q of +3886 mb (Stone, IAEA, INDC(NDS)-0833, 2021).", "The isomer shift is against NpAl₂, from the density at the nucleus by a straight line that is fitted to the measured shifts of 6 sites. So few sites, of which only one is in a metal, make the known error itself unsure. The one of Np(VI) was missed by 16 mm/s when it was left out of the fit. We haven't compared this nucleus's calculated couplings with measured ones.", "Spin–orbit coupling is left out, which can move the gradients at and beside Np. In our tests it moved some heavy elements' by next to nothing, and Bi's in Bi₂Se₃ by over half.", "The gradients are those of the magnetic state, whose order, uneven filling of the orbitals or slight distortion can give a site a gradient or an asymmetry that the structure's symmetry forbids.", "The remaining notes are on the crystal's structure and ground state.", "The ground state's moments on neptunium are the spins alone, without the orbital moments that spin–orbit coupling brings. The real moments on neptunium, and their order, may be quite different, or they may vanish.", "r²SCAN+U can choose the wrong magnetic order, or give one to a crystal that really has none."], "caution": "The crystal's structure or ground state is in some doubt; see the notes after the results.", "values": {"sites": {"Np": {"isomer_shift_mm_per_s": -6, "quadrupole_coupling_mm_per_s": null}}}, "structure": {"cell": {"a": 10.276, "b": 7.101, "c": 6.889, "beta": 107.56}, "sites": [["Li", "4i", 0.1303, 0, 0.2744], ["Np", "4i", 0.2703, 0, 0.8749], ["Cl", "4i", 0.4948, 0, 0.2359], ["F", "4i", 0.0552, 0, 0.8249], ["F", "4i", 0.1983, 0, 0.5519], ["F", "8j", 0.2125, 0.1878, 0.1474]], "relaxed_in": "r²SCAN+U (U = 1 eV on Np)", "starting_structure": "a calculated one from the Alexandria database"}, "ground_state": {"method": "r²SCAN+U", "program": "dft", "energy_above_hull_meV_per_atom": 19, "magnetic_order": "ferromagnetic", "kind_of_order_is_decided_in_this_method": false}, "notes_on_the_results": {"notes": ["At Np the calculation gives a quadrupole coupling eQVzz of −10.08 mm/s, from Vzz = −5.15 along b (towards a neighbouring F) and η = 0.50, with Vzz in 10²¹ V/m².", "No quadrupole coupling is given as a value, since the f shell may be partly filled, and this calculation can't be relied on for which of its orbitals are filled.", "No hyperfine field is given, since at Np it usually comes mostly from the 5f electrons' orbital moment, which needs spin–orbit coupling.", "The remaining notes are on the crystal's structure and ground state.", "The magnetic order is undecided, since the lowest states are too close to rank with confidence.", "The gap depends on the order: in r²SCAN+U and on the same k-points, another state, with opposed spins and no net moment, has a gap that is 0.16 eV wider.", "The electrons with a U may settle in several states, and this is the lowest that a search found in this cell."]}, "run_times": {"this_property": ["r²SCAN single point (14 atoms, 48 k-points, spin-polarised): 36 s on 4 vCPUs (Intel Xeon).", "r²SCAN single point (14 atoms, 180 k-points, spin-polarised): 34 s on 16 vCPUs (Intel Xeon).", "r²SCAN single point with electric field gradients (14 atoms, 180 k-points, spin-polarised, 800 eV cutoff): 4.2 min on 16 vCPUs (Intel Xeon).", "Together these used 79 vCPU-minutes."]}}